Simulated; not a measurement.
{"material": "amorphous Hf₆₀Y₂₂Al₁₈ oxynitride with 20% N", "nominal_atomic_percent": {"Al": 6.83, "Hf": 22.76, "N": 12.41, "O": 49.66, "Y": 8.34}, "how_its_cells_were_made": "The learned potential PET-MAD-S 1.6 cooled 6 melts of about 100 atoms (starting temperature 4200 to 4500 K) at 92 to 99 K/ps, with its pressure corrected to DFT's, to 45% of their starting temperature, and then to 300 K in a few ps. VASP, in r²SCAN+rVV10 without spin, then relaxed each glass's atoms and volume at 0 K. Springs kept the hot anions from pairing. So fast a quench leaves more disorder than a real glass has, and the composition may really crystallise or unmix.", "cell": "Number 6 of 6. One cell's values scatter about the glass's.", "atoms_in_the_cell": {"Al": 7, "Hf": 24, "N": 13, "O": 51, "Y": 8}, "structure": {"method": "A learned potential's quench, last relaxed in r²SCAN+rVV10 by our DFT code.", "cubic_cell_side_angstrom": 10.994, "positions_angstrom": {"Al": [[5.97, 9.36, 0.93], [5.2, 2.22, 8.03], [4.03, 3.17, 3.44], [2.59, 1.82, 0.2], [5.11, 2.8, 0.48], [0.45, 7.67, 1.07], [8.45, 8.47, 0.16]], "Hf": [[2.75, 3.14, 6.12], [3.8, 6.46, 4.74], [10.46, 8.93, 4.16], [8.01, 0.17, 9.56], [6.71, 8.94, 3.87], [5.98, 3.82, 5.63], [3.03, 8.21, 7.05], [1.07, 2.66, 9.02], [4.15, 10.62, 10.22], [6.83, 6.34, 9.99], [7.82, 0.51, 6.04], [8.37, 5.61, 4.8], [10.31, 5.89, 10.15], [2.86, 0.16, 7.7], [1.33, 0.65, 3.39], [10.91, 0.05, 6.93], [10.19, 3.15, 5.1], [3.97, 4.88, 8.95], [2.9, 8.55, 2.39], [2.68, 5.08, 1.17], [10.9, 2.9, 1.57], [8.15, 3.55, 10.97], [8.82, 10.99, 2.2], [2.85, 7.63, 10.21]], "N": [[2.04, 6.87, 5.6], [3.19, 6.45, 2.66], [9.97, 10.54, 8.78], [8.3, 5.08, 9.5], [4.3, 3.84, 1.77], [2.21, 0.72, 9.76], [9.81, 7.39, 0.43], [1.32, 6.33, 0.01], [1.33, 1.6, 7.18], [0.81, 8.01, 2.86], [3.4, 9.19, 8.95], [8.77, 10.27, 0.3], [4.0, 4.39, 4.85]], "O": [[8.17, 0.86, 4.0], [3.54, 9.98, 6.17], [6.72, 2.41, 0.93], [9.3, 9.92, 5.98], [4.21, 8.96, 0.73], [1.31, 9.68, 7.35], [4.76, 0.66, 8.66], [7.83, 8.07, 9.5], [1.03, 4.06, 5.4], [7.12, 5.25, 6.4], [5.08, 3.21, 9.69], [2.93, 10.37, 3.21], [6.35, 10.3, 5.26], [6.62, 4.69, 3.72], [1.65, 8.95, 0.49], [2.67, 6.58, 8.47], [9.77, 4.84, 6.3], [9.74, 4.59, 3.62], [9.94, 7.14, 4.94], [10.5, 6.99, 8.41], [8.73, 9.22, 3.26], [2.4, 3.5, 10.54], [7.47, 10.52, 7.78], [10.95, 2.14, 3.56], [1.58, 1.58, 1.57], [6.68, 2.21, 6.98], [6.83, 7.82, 0.87], [3.99, 1.55, 6.53], [1.17, 4.35, 2.25], [8.15, 2.18, 9.46], [5.53, 5.99, 8.63], [4.1, 6.06, 10.8], [9.04, 2.07, 1.64], [4.2, 1.27, 0.58], [4.66, 3.79, 7.28], [6.81, 5.05, 0.63], [6.17, 10.36, 10.49], [4.8, 8.28, 3.46], [2.28, 4.06, 7.91], [10.75, 4.14, 8.72], [10.8, 10.69, 2.26], [7.25, 7.05, 3.89], [9.91, 4.35, 0.57], [6.51, 10.24, 2.33], [0.53, 10.56, 4.89], [4.64, 7.43, 6.21], [2.8, 1.98, 4.15], [8.09, 3.3, 5.12], [10.95, 2.0, 10.64], [5.47, 2.22, 4.11], [9.55, 1.7, 6.51]], "Y": [[0.21, 10.72, 10.71], [0.72, 5.89, 3.82], [0.72, 5.64, 7.18], [9.12, 8.61, 7.84], [7.36, 2.68, 3.06], [4.41, 0.24, 4.69], [8.5, 3.75, 7.73], [5.74, 6.02, 2.22]]}}, "density": {"method": "The volume that VASP's r²SCAN+rVV10 gave after the learned potential's quench.", "known_error": "It was 4% from the measured density (root mean square) in 45 oxide glasses and dense films.", "g_per_cm3": 7.72}, "thermal_conductivity": {"method": "Calculated by the harmonic theory of Allen and Feldman, in r²SCAN+rVV10 without spin, by our plane-wave PAW DFT code. That relaxed the cell's atoms again at its volume, to 0.003 eV/Å, and found its force constants by perturbation theory, at 500 eV and Γ. They were interpolated to 4×4×4 wavevectors, with the long-ranged forces of the Born charges. A mode's diffusivity sums its couplings to the others by the heat flux, and we gave that sum's delta function a Gaussian's standard deviation of 1.1 meV, which is four spacings of the lower half of the modes. The modes have Bose–Einstein statistics, and the structure is frozen at every temperature. Anharmonicity, the long free paths of sound waves, any electrons' heat and a film's interfaces are left out.", "known_error": "It usually reads low, and it failed its check on films. For about 55 bulk oxide glasses at room temperature, it gave a median 0.8 of the measured value, and 0.65 to 1.1 for eight in ten. About a quarter of those were measured as diffusivities, which we multiplied by our own heat capacities. For 19 oxide and nitride films the median was 0.8 too, but that range was 0.5 to 1.6, and it predicted the changes between one laboratory's films no better than assuming none. In–Zn and In–Ga–Zn oxides read 0.45 to 0.75, and no oxide of Hf or Zr could be checked. Other temperatures are nearly unchecked, and the cold values can be much lower still, as Si₃N₄'s was at 100 K.", "at_300_k_w_per_m_k": 0.791, "along_x_y_and_z_at_300_k_w_per_m_k": [0.79, 0.792, 0.791], "by_temperature_w_per_m_k": {"100 K": 0.392, "150 K": 0.539, "200 K": 0.65, "250 K": 0.732, "300 K": 0.791, "400 K": 0.865, "500 K": 0.907, "600 K": 0.932}}, "dielectric_response": {"method": "Perturbation theory in r²SCAN+rVV10 by our DFT code, on a shifted 2×2×2 mesh, with the ions' part from the harmonic modes at Γ. One soft mode can dominate that part in a cell.", "known_error": "These weren't themselves checked against measurements. In 356 oxide cells both constants were a median 2% above those of a method in VASP, whose static constant erred by about 25% against measured oxides. That one was 1.6 to 1.8 times too high for five of nine films with much La or Zr, and only 0.4 to 0.6 of the four highest measured constants, those of Nb₂O₅, SrTa₂O₆, LaLuO₃ and a bismuth borate.", "electronic_dielectric_constant": 4.55, "static_dielectric_constant": 20.1, "mean_born_charges_e": {"Al": 2.73, "Hf": 4.8, "N": -2.98, "O": -2.48, "Y": 3.82}}, "run_times": ["r²SCAN+rVV10 relaxation, perturbation theory with a field and Allen–Feldman sums in our DFT code (103 atoms): 792 s on 16 vCPUs (AMD EPYC)."]}